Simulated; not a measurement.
{"formula": "CaAgBi", "space_group": "P6_3mc", "property": "Seebeck coefficient against doping and temperature", "of": {"carriers": "holes"}, "method": {"name": "Boltzmann equation at a constant relaxation time, on r²SCAN's bands with spin–orbit coupling and without rVV10", "program": "The DFT code and BoltzTraP2 26.3.1", "known_error": "In our tests on six undoped semimetals at 300 K, it had the wrong sign in four, and missed the measured coefficients by 9 to 177 μV/K. In later tests with the DFT code on ScAs and WSi₂, whose bands overlap by over 1 eV, it had the right signs, and missed their small coefficients by up to 7 μV/K. Our only test on a doped crystal whose bands overlap by over 0.1 eV in r²SCAN was Cu₃SbSe₄, which is really a semiconductor, and there it missed measured coefficients by up to 340 μV/K."}, "notes": ["BoltzTraP2 interpolated the bands from 569 k-points that symmetry leaves distinct, and misses further points near the edges by about 2 meV.", "Each mass is that of one parabolic band with as many holes and the same conductivity or Seebeck coefficient. Those are of the holes alone, and count the undoped crystal's own among them.", "The values without an axis are for grains of all orientations side by side.", "While one sign of carrier conducts, the coefficient depends on how the relaxation time changes with energy, and not on its length. The second set of values has scattering in proportion to the density of states, which in doped crystals missed measurements by more, nearly always falling short, and sometimes had the wrong sign. Among undoped semimetals it had the measured sign in CoSi, NbP, NbAs, TaAs and ScAs, but on r²SCAN's bands not in Fe₂VAl.", "Doping only moves the Fermi level in the static crystal's bands, which is crude at 10²¹ per cm³. Phonon drag and polarons are left out, and whether the crystal can be so doped or so heated isn't calculated."], "caution": "Some of these results are doubtful; see the notes after them.", "values": {"net_doping_per_cm3": [1e+18, 1e+19, 1e+20, 1e+21], "seebeck_coefficient_microvolt_per_K": {"300 K": [-44, -41, 13, null], "600 K": [-61, -56, 1, null], "900 K": [-70, -66, -17, null]}, "seebeck_coefficient_with_scattering_by_density_of_states_microvolt_per_K": {"300 K": [66, 68, 35, null], "600 K": [67, 66, 42, null], "900 K": [56, 55, 42, null]}, "seebeck_coefficient_by_axis_microvolt_per_K": {"a": {"300 K": [-53, -50, 10, null], "600 K": [-76, -72, -9, null], "900 K": [-88, -84, -33, null]}, "c": {"300 K": [-11, -9, 22, null], "600 K": [-7, -4, 28, null], "900 K": [-7, -4, 27, null]}}, "conductivity_over_relaxation_time_1e18_per_ohm_m_s": {"300 K": [12, 12, 11, null], "600 K": [15, 14, 14, null], "900 K": [18, 18, 17, null]}, "conductivity_over_relaxation_time_by_axis_1e18_per_ohm_m_s": {"a": {"300 K": [14, 14, 12, null], "600 K": [17, 17, 15, null], "900 K": [21, 21, 19, null]}, "c": {"300 K": [8.4, 8.3, 9.2, null], "600 K": [9.8, 9.8, 11, null], "900 K": [12, 12, 13, null]}}, "undoped_seebeck_coefficient_microvolt_per_K": {"300 K": -44, "600 K": -62, "900 K": -71}, "undoped_seebeck_coefficient_with_scattering_by_density_of_states_microvolt_per_K": {"300 K": 66, "600 K": 67, "900 K": 56}, "undoped_seebeck_coefficient_by_axis_microvolt_per_K": {"a": {"300 K": -54, "600 K": -77, "900 K": -89}, "c": {"300 K": -11, "600 K": -7, "900 K": -7}}, "undoped_conductivity_over_relaxation_time_1e18_per_ohm_m_s": {"300 K": 12, "600 K": 15, "900 K": 18}, "undoped_conductivity_over_relaxation_time_by_axis_1e18_per_ohm_m_s": {"a": {"300 K": 14, "600 K": 17, "900 K": 21}, "c": {"300 K": 8.4, "600 K": 9.8, "900 K": 12}}, "undoped_carriers_of_each_sign_per_cm3": {"300 K": 6.6e+19, "600 K": 8.5e+19, "900 K": 1.1e+20}, "fermi_level_below_the_valence_band_top_eV": {"300 K": [0.2, 0.21, 0.28, null], "600 K": [0.23, 0.24, 0.3, null], "900 K": [0.27, 0.28, 0.33, null]}, "conductivity_mass_in_electron_masses": {"300 K": [0.26, 0.26, 0.28, null], "600 K": [0.28, 0.28, 0.3, null], "900 K": [0.31, 0.31, 0.33, null]}, "seebeck_mass_in_electron_masses": {"300 K": [0.22, 0.22, 0.23, null], "600 K": [0.23, 0.23, 0.23, null], "900 K": [0.24, 0.24, 0.25, null]}, "highest_power_factor_over_relaxation_time_1e10_W_per_m_K2_s": {"300 K": 0.77, "600 K": 2.9, "900 K": 6.7}, "doping_at_that_power_factor_per_cm3": {"300 K": 2e+20, "600 K": 6e+20, "900 K": 6e+20}, "seebeck_coefficient_at_that_power_factor_microvolt_per_K": {"300 K": 22, "600 K": 29, "900 K": 43}, "overlap_of_these_bands_eV": 0.24}, "structure": {"cell": {"a": 4.826, "c": 7.761}, "sites": [["Ca", "2a", 0, 0, 0], ["Ag", "2b", "1/3", "2/3", 0.1828], ["Bi", "2b", "1/3", "2/3", 0.7842]], "relaxed_in": "r²SCAN+rVV10", "starting_structure": "a calculated one from the Materials Project"}, "ground_state": {"method": "r²SCAN+rVV10", "program": "dft", "energy_above_hull_meV_per_atom": 0, "magnetic_order": "none"}, "notes_on_the_results": {"notes": ["The undoped crystal's own electrons and holes change the coefficient by 10 μV/K or more up to 10²⁰ per cm³ at 300 K, up to 10²⁰ at 600 K and up to 10²⁰ at 900 K, and the second set's often at heavier doping and lower temperature too. Those values, of which some even have their sign reversed, hang on the overlap, and on giving electrons and holes the same relaxation time. r²SCAN can close a real gap. HSE06 gives these bands no gap.", "The bands have an overlap of 0.24 eV, against a gap of 0.10 eV without spin–orbit coupling. A narrow gap or an overlap can change much with the method, and these results with it.", "Within 0.3 eV of their top, the valence bands have maxima at a point near k = (0.02, 0.02, 0) (4 valleys, with one spin). Here k is in the reciprocal axes of the conventional cell. Valleys with a barrier of under 15 meV between them count as one. Where the coupling parts the spins, a valley that is named for a point may lie beside it.", "The undoped values hang on the overlap, and the coefficient above all on the assumption that electrons and holes have the same relaxation time. At 300, 600 and 900 K the two sets disagree even in its sign, so the bands alone don't settle it.", "A null Seebeck coefficient at one doping is where the Fermi level would lie over 0.5 eV beyond the overlap, which wasn't calculated.", "The highest power factor is sought among the dopings of 10¹⁷ to 10²¹ per cm³ that give the coefficient the carriers' own sign, and leave the Fermi level within 0.5 eV of the overlap. At 600 and 900 K it is still rising at one of those limits. At 300, 600 and 900 K its coefficient is under 100 μV/K in size, so the carriers' own conduction of heat would leave a poor thermoelectric.", "The remaining notes are on the crystal's structure and ground state.", "In r²SCAN+rVV10, a gap as narrow as this crystal's is often half the real one, or less."]}, "run_times": {"this_property": ["r²SCAN single point, 2 runs (6 atoms): 6 s (75 k-points) and 9 s (320 k-points) on 4 vCPUs (AMD EPYC).", "r²SCAN single point with band energies, 5 runs (6 atoms, 196 k-points): from 9 s (bands at 3 k-points) to 20 s (bands at 88 k-points) on 4 vCPUs (AMD EPYC), summing to 63 s.", "r²SCAN+SOC single point with band energies, 4 runs (6 atoms, 144 k-points): from 17 s (bands at 30 k-points) to 37 s (bands at 243 k-points) on 16 vCPUs (AMD EPYC), summing to 2.0 min.", "BoltzTraP2, band interpolation and Boltzmann transport (6 atoms, 14 bands, 569 irreducible k-points): 27 s on 4 vCPUs (AMD EPYC).", "BoltzTraP2, band interpolation and search for valleys (6 atoms, 14 bands, 569 irreducible k-points): 21 s on 4 vCPUs (Intel Xeon).", "Together these used 40 vCPU-minutes."]}}